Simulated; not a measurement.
{"formula": "Rh2MnSn", "space_group": "I4/mmm", "property": "relaxed structure and ground state", "method": {"name": "PBEsol", "program": "VASP 6.6.1", "in_general": "The crystal is relaxed with density functional theory in VASP, a plane-wave PAW code, using PBEsol, a GGA functional, with spin. DFT starts from a learned potential's guess (PET-MAD or PET-OMat) where that lies near the starting structure, and from the starting structure too where the guess goes far. A few collinear magnetic orders are tried wherever a moment survives, and the relaxation keeps the starting symmetry unless such an order lowers it. All this is at 0 K, for perfectly ordered crystals, without zero-point energy, spin–orbit coupling, a Hubbard U or long-range dispersion forces. VASP gives the energies, forces and stresses, and our own optimiser moves the atoms and the cell, with the stress corrected for the finite cutoff."}, "values": {"volume_Å3_per_atom": 14.84, "density_g_per_cm3": 10.61, "formation_energy_eV_per_atom": -0.38, "band_gap_eV": 0.0, "magnetic_order": "antiferromagnetic", "net_spin_moment_μB_per_formula_unit": 0.0, "largest_atomic_spin_moment_μB": 3.63}, "structure": {"cell": {"a": 4.152, "c": 6.889}, "sites": [["Rh", "4d", 0, 0.5, 0.25], ["Mn", "2a", 0, 0, 0], ["Sn", "2b", 0, 0, 0.5]], "relaxed_in": "PBEsol", "starting_structure": "a measured one from the Crystallography Open Database", "before_relaxation": {"space_group": "Fm-3m", "cell": {"a": 6.242}, "sites": [["Rh", "8c", 0.25, 0.25, 0.25], ["Mn", "4a", 0, 0, 0], ["Sn", "4b", 0.5, 0.5, 0.5]]}}, "measured": ["The calculation began from the structure of COD 1539535 (Suits, Solid State Communications 18, 423, 1976)."], "notes_on_the_results": {"notes": ["Relaxed Rh₂MnSn: space group I4/mmm, 4 atoms in the primitive cell, 14.84 Å³ per atom, 10.61 g/cm³", "The crystal began in space group Fm-3m with 4 atoms in the primitive cell, and lost some of that symmetry.", "Neighbours: Rh has 4 Mn at 2.70 Å, 4 Sn at 2.70 Å and 4 Rh at 2.94 Å [cuboctahedron]. Mn has 8 Rh at 2.70 Å and 4 Sn at 2.94 Å [cuboctahedron]. Sn has 8 Rh at 2.70 Å and 4 Mn at 2.94 Å [cuboctahedron].", "Formation energy: −0.380 eV per atom, from fcc Rh (space group Fm-3m), α-Mn (space group I-43m, taken as ferrimagnetic, unlike the real metal) and white Sn (space group I4_1/amd; PBEsol puts this form 30 meV per atom lower than grey Sn).", "Magnetism: antiferromagnetic, with no net moment. Spins are parallel out to 4.15 Å, and opposed in all of the Mn–Mn pairs at 4.53 Å and in none at 5.87 Å. The spins form alternating (001) layers, 3.4 Å apart. In the usual cubic axes of the undistorted crystal, they are (100) layers. The moments within atomic spheres, whose radii are about 0.4 of each atom's shortest bond and so grow with it, are Mn ±3.63, Sn ±0.03 μB.", "This is the lowest state found from six collinear starts. On the structure to which parallel spins first relaxed, rougher runs with fewer k-points give the states these energies in meV per Mn, by the share of Mn–Mn pairs that are opposed: parallel, 0; 1/4 at 4.39 Å and half at 6.21 Å, +38; this order (2/3 at 4.39 Å and none at 6.21 Å), +52; 2/3 at 4.39 Å and 1/3 at 6.21 Å, +53. With each relaxed and with the full k-points, this state lies 53 meV per Mn below parallel spins. The list leaves out further states, from +63 up.", "This order ends lower than in the list, after a relaxation that strains the crystal by up to 10.5%.", "Parallel spins gain 18.4 meV per Mn by a distortion that changes the crystal's symmetry, to which an opposed order led, and the comparison allows for that.", "Band gap (PBEsol): none, so it is a metal. Its electrons could fill whole bands, but these overlap the next by at least 1.09 eV. The density of states at the Fermi level, averaged over about 0.1 eV, is 0.22 per eV per atom."]}, "run_times": {"this_calculation": ["VASP, PBEsol single point, 10 runs (spin-polarised): from 13 s (4 atoms, 4×4×4 k-mesh, light settings) to 3.5 min (8 atoms, 384 k-points) on 16 vCPUs (AMD EPYC), summing to 11 min.", "VASP, PBEsol single point, 2 runs (16 atoms, 128 k-points, spin-polarised, light settings): 2.2 to 2.6 min each on 32 vCPUs (AMD EPYC).", "The learned potential PET-OMat, finite-difference Hessian to precondition DFT's relaxation, 6 runs: from 10 s to 13 s (both of those: 4 atoms) on 4 vCPUs (AMD EPYC), summing to 69 s.", "VASP, PBEsol relaxation, 6 runs (spin-polarised): from 76 s (4 atoms, 7×7×7 k-mesh, 3 steps) to 7.5 min (8 atoms, 245 k-points, 7 steps) on 16 vCPUs, summing to 23 min.", "VASP, PBEsol single point with band energies (8 atoms, 384 k-points, bands at 123 k-points, spin-polarised): 7.2 min on 16 vCPUs (AMD EPYC).", "Together these used 14 vCPU-hours."]}}